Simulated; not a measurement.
{"formula": "Sr3Co4Ge4", "space_group": "I-43m", "property": "magnetic ground state among collinear orders", "method": {"name": "r²SCAN", "program": "dft", "known_error": "On metals of V to Ni other than oxides and halides in our tests, it told rightly whether a magnet has a net moment or is an antiferromagnet in 82 of 96, made strong magnets' net moments 14% too large on average, and gave moments to 13 of 22 that have no magnetic order. Its competing phases and elements may have used any of our builds. Put on one zero, their energies agreed within 0.13 meV per atom in nine of ten, but about one magnetic run in fifty ended in another state."}, "notes": ["The moments are spins alone, and a site's is that within a sphere whose radius is about 0.4 of its atom's shortest bond.", "r²SCAN puts the magnetic metals Cr, Fe and Co too low in energy beside many of their compounds, so one that has been made can seem unstable, most of all where that element is among its competing phases.", "Plain r²SCAN's moments in the antiferromagnetic metals that we tested were about right where the measured ones are large, but 1 to 2 μB too high where those are about 2 μB or less. Plain r²SCAN also gives moments, small or large, to many metals that have no magnetic order."], "caution": "Some of these results are doubtful; see the notes after them.", "values": {"magnetic_order": "antiferromagnetic", "kind_of_order_is_decided_in_this_method": true, "net_moment_μB_per_formula_unit": 0.0, "site_moments_μB": {"Co": [1.34, -1.34]}, "list_of_orders": [{"order": "the ground state's order (spins opposed in none of the Co–Co pairs at 2.75 Å, all at 4.53 Å and none at 5.88 Å)", "energy_meV_per_magnetic_atom": -98}, {"order": "spins opposed in 2/3 of the Co–Co pairs at 2.75 Å, half at 4.53 Å and 2/3 at 5.88 Å", "energy_meV_per_magnetic_atom": -46}, {"order": "spins opposed in 2/3 of the Co–Co pairs at 2.75 Å, 1/3 at 4.53 Å and 2/3 at 5.88 Å", "energy_meV_per_magnetic_atom": -42}, {"order": "spins opposed in 2/3 of the Co–Co pairs at 2.75 Å, half at 4.53 Å and 1/3 at 5.88 Å", "energy_meV_per_magnetic_atom": -31}, {"order": "parallel spins (0.2 μB on Co)", "energy_meV_per_magnetic_atom": 0}]}, "structure": {"cell": {"a": 7.496}, "sites": [["Sr", "6b", 0, 0.5, 0.5], ["Co", "8c", 0.1299, 0.1299, 0.1299], ["Ge", "8c", 0.3127, 0.3127, 0.3127]], "relaxed_in": "r²SCAN", "starting_structure": "a calculated one from the Alexandria database"}, "ground_state": {"method": "r²SCAN", "program": "dft", "energy_above_hull_meV_per_atom": 84}, "notes_on_the_results": {"notes": ["By their coarse meshes of k-points, the list's energies can be several meV off.", "Spins are parallel out to 2.75 Å, and opposed in all of the Co–Co pairs at 4.53 Å and in none at 5.88 Å. The spins form (100) layers 1.9 Å apart, two up and two down.", "This is the lowest state found from 15 collinear starts. The list's distances and energies, per Co, are from rougher runs with fewer k-points, on one structure close to the final one. With the two compared states relaxed and with the full k-points, this state lies 53 meV per Co below the state without moments. The list leaves out further states, from −30 up."]}}